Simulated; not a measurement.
{"property": "capture of carriers at a defect's level", "host": "α-quartz SiO₂", "formula": "SiO2", "space_group": "P3_221", "defect": "Al on a site of Si next to As on a site of Si", "symbol": "Al_Si–As_Si", "level": "(-1/-2)", "series": ["Capture at the levels of Al_Si–As_Si in α-quartz SiO₂", "Capture at the (-1/-2) level of Al_Si in α-quartz SiO₂, alone and with a neighbouring defect", "Capture at the (-1/-2) level of As_Si in α-quartz SiO₂, alone and with a neighbouring defect"], "method": "Every value is calculated by DFT, and not measured, in our plane-wave PAW DFT code. Each is under its method's name: the screened hybrid HSE06; DD-r²SCAN, which is r²SCAN with a share of 1/ε∞ = 0.417 of unscreened exact exchange; the middle-range hybrid HISS; or plain r²SCAN, whose gap is too narrow. The cell has 144 sites, on r²SCAN's lattice, with one mean-value k-point and smooth cutoffs centred on 510 eV (HSE06 and HISS) and 540 eV (DD-r²SCAN and r²SCAN). Each charge's start came from a search of many sites, shapes and spins in r²SCAN and HSE06, on an earlier build. HSE06 relaxed those starts. To find two states that a downhill path joins, one charge's structure is then given the other charge and relaxed. Each method relaxed both states at those spins, and followed each along the line through the minima, with closed shells kept unpolarised. Lower electronic states were searched for at both minima's structures, and not at the other points. The points take a looser SCF tolerance than the default, which moved a test's energy by under 0.2 meV. Where the carrier leaves its orbital on the defect, the difference of the two curves is extended as a straight line. Levels have Kumagai and Oba's correction (Phys. Rev. B 89, 195205), and count from that method's own band edges. The ions beyond the cell are added, as a second vibration that a point charge displaces, to the relaxation energies, Huang–Rhys factors, light, barriers and cross-sections. Cross-sections follow Alkauskas, Yan and Van de Walle (Phys. Rev. B 90, 075202), on each method's anharmonic curves. All take HSE06's electron–phonon coupling with the bands within 26 meV of the edge, uncorrected for the cell's charge, and a point charge's Sommerfeld factor at HSE06's harmonic mean mass. That analysis is by our own code. There is no spin–orbit coupling, dispersion term, vibrational entropy or narrowing of the gap by vibrations.", "lab_check": {"result": "This kind missed most of the marks that were set before it was compared with measurements. Only its levels passed. The figures are HSE06's, mostly for Si, Ge and GaN, and no gate oxide or silicon nitride was checked.", "levels": "Passed in HSE06 and DD-r²SCAN, and missed in the other two. 55 of 57 were found, and missed by 0.13 eV on average (10% of the gap), and by up to 0.67. DD-r²SCAN's missed by 0.13, HISS's by 0.18 and r²SCAN's by 0.28. Differences within a host missed by 0.14 eV, which is 90% of their mean size, though those over 0.2 eV had the right sign in 93% of pairs. The only three in oxides (Ga₂O₃ and ZnO) were all about 0.4 eV too shallow (34 to 71% of their depth). HSE06's gaps of GaN and AlN are 8% too narrow, and the other hybrids' 5 to 16% too wide. Oxides' gaps may be further off.", "relaxation_energies": "Missed. 20 were too large by 0.17 eV on average (53% of the measured mean), as an offset and not a factor, and the other hybrids' were larger still. In GaN about 0.07 eV of that comes from how the measured ones are defined. Changes within a host were good to 28%, and those over 0.1 eV had the right sign in 96% of pairs. Ten phonon energies were 37% too low, largely as they leave out the ions beyond the cell.", "light": "Missed. All 16 energies were too low, by 0.45 eV on average (17%; DD-r²SCAN's missed by 12% and HISS's by 11%) and by up to 1.3 in ZnO, though changes over 0.2 eV within a host all had the right sign. Ten widths in GaN were within 11% on average, but their order was unreliable.", "cross_sections": "Missed badly. 30 of 44 got a value. The 16 that release under three times their relaxation energy were off by a median factor of 10, and by up to 10⁵. The other 14 were off by a median factor of about 6,000, and by up to 10¹⁰ or more, nearly all too low, as were all 7 at attractive centres.", "barriers": "Missed. The cross-sections' own had a value for only 11, which missed by 0.02 eV on average, or as much as their size. Of the 16 classical barriers on the curves, 8 were under 0.1 eV, and the rest were 0.12 to 2.3 eV. So a high barrier or a small cross-section here doesn't show that the real capture is slow."}, "known_error": "A random sample, of 69 levels of 25 defects, was repeated in HSE06 in a cell about twice as large, at one k-point. In gaps over 2 eV the levels moved by 0.3% of the gap on average, the relaxation energies by 1.5% of their mean and the barriers by 5% of theirs. In narrower gaps those were 1.3%, 7% and 27%, the last mostly in a few cases. Cross-sections typically moved under twofold, but at worst by over 10⁵ (in Ge). By the later, fuller set of those repeats, about one in nine distances between the minima, and one in seven Huang–Rhys factors, moved by 10% or more. Searching 26 crossings in all coordinates changed their barriers by about 20% of their mean, and lowered 5 by over 0.1 eV. In a small cell, VASP's HSE06 repeated 172 sums of the two relaxation energies to 0.3% of their mean in the wider gaps, and to 0.5% in the narrower. In one more it ended in another electronic state, and was 55% higher. A barrier that rests on an extended curve is rough. Searching 61 defects again, with three times the random moves, found a lower state at 7 of their 183 stable charges (4%).", "definitions": "Q is the mass-weighted distance along the straight line from the higher charge's minimum (x = 0) to the lower's (x = 1). A charge's relaxation energy is its energy at the other's structure above its own minimum. Its phonon energy is from the cell's curvature along Q about that minimum, and its Huang–Rhys factor counts the phonons in its relaxation. A barrier on the curves is the least classical energy at which the two states meet, with the carrier at its band's edge. Tunnelling or a crossing off the line can make a real activation energy far lower, and a repulsive centre's field adds to it. Marcus's is (released − λ)²/4λ, for the mean relaxation energy λ, where the two are within twofold. A capture is inverted if it releases more than the final charge's relaxation energy. Light's energies are vertical ones, between the level and that band's edge. They're given where they lie in the gap and both charges keep the carrier on the defect, and don't show that it glows. A width is at half height, for a Gaussian. It takes one vibration along the line for all those in the cell, and so is narrower than they would give wherever soft and stiff ones both take part. A cross-section is for direct capture by many phonons alone, into one final structure, and is the coefficient over √(3kT/m), with the density-of-states mass. It leaves out capture through excited or hydrogen-like states, other vibrations, Auger capture and light, so a real one can be far larger. The carrier is taken to be in its band, though many oxides trap holes by themselves. A host's atom between the sites, with an empty site beside it, has sometimes just swung aside by about 1 Å, with its bonds whole. A small v is a vacancy.", "notes_with_values_in_HSE06_unless_they_name_another_method": ["Some of these results are doubtful; see the notes after them."], "band_gap_eV": {"HSE06": 7.82, "DD-r²SCAN": 10.58, "HISS": 8.97, "r²SCAN": 6.61}, "level_above_valence_band_eV": {"HSE06": 5.41, "DD-r²SCAN": 7.3, "HISS": 6.17, "r²SCAN": 4.54}, "distance_between_the_minima_u½Å": {"HSE06": 2.98, "DD-r²SCAN": 3.02, "HISS": 3.01, "r²SCAN": 2.97}, "longest_move_of_an_atom_Å": {"HSE06": 0.28, "DD-r²SCAN": 0.27, "HISS": 0.28, "r²SCAN": 0.27}, "part_of_each_relaxation_energy_from_ions_beyond_the_cell_eV": 0.33, "states": [{"charge": -1, "net_spin_μB": 1, "structure_in_HSE06": "One Al lies on a 4-fold site of Si, with 4 O at 1.72 to 1.76 Å. One As lies on a 4-fold site of Si, with 4 O at 1.68 to 1.85 Å. Those two atoms are 3.14 Å apart.", "relaxation_energy_eV": {"HSE06": 1.61, "DD-r²SCAN": 1.77, "HISS": 1.75, "r²SCAN": 1.52}, "phonon_energy_meV": {"HSE06": 34, "DD-r²SCAN": 36, "HISS": 36, "r²SCAN": 33}, "Huang_Rhys_factor": {"HSE06": 40.0, "DD-r²SCAN": 42.0, "HISS": 42.0, "r²SCAN": 38.0}}, {"charge": -2, "net_spin_μB": 0, "structure_in_HSE06": "One Al lies on a 4-fold site of Si, with 4 O at 1.72 to 1.74 Å. One As lies 0.43 Å from a 4-fold site of Si, with 4 O at 1.72 to 2.01 Å. Those two atoms are 3.16 Å apart.", "relaxation_energy_eV": {"HSE06": 1.86, "DD-r²SCAN": 2.05, "HISS": 2.03, "r²SCAN": 1.76}, "phonon_energy_meV": {"HSE06": 38, "DD-r²SCAN": 39, "HISS": 39, "r²SCAN": 37}, "Huang_Rhys_factor": {"HSE06": 43.0, "DD-r²SCAN": 46.0, "HISS": 46.0, "r²SCAN": 41.0}}], "electron_capture": {"reaction": "Al_Si–As_Si(-1) + e⁻ → Al_Si–As_Si(-2)", "centre": "repulsive", "energy_released_eV": {"HSE06": 2.41, "DD-r²SCAN": 3.28, "HISS": 2.8, "r²SCAN": 2.07}, "barrier_on_the_curves_eV": {"HSE06": 0.04, "HISS": 0.07, "r²SCAN": 0.01}, "Marcus's_barrier_eV": {"HSE06": 0.07, "DD-r²SCAN": 0.25, "HISS": 0.11, "r²SCAN": 0.03}, "emitted_light_eV": {"HSE06": 0.55, "DD-r²SCAN": 1.23, "HISS": 0.77, "r²SCAN": 0.31}, "its_width_at_0_K_eV": {"DD-r²SCAN": 0.78}, "absorbed_light_that_frees_the_carrier_eV": {"HSE06": 4.03, "DD-r²SCAN": 5.05, "HISS": 4.55, "r²SCAN": 3.59}, "doubts_on_the_cross_section": "A point charge overstates the repulsion of so heavy or weakly screened a carrier.", "direct_multiphonon_cross_section_at_300_K_cm²": {"HSE06": 4e-19, "DD-r²SCAN": 1.5e-20, "HISS": 1.9e-19, "r²SCAN": 7.7e-19}, "its_range_among_the_hybrids_in_decades": 1.4, "in_HSE06": {"coupling_eV_per_u½Å": 0.052, "coupling_taken_at": "Al_Si–As_Si(-2)", "Sommerfeld_factor_at_300_K": 3.5e-05, "coefficient_at_300_K_cm³_per_s": 6.7e-12, "cross_section_cm²": {"150 K": 1.4e-20, "450 K": 2e-18}, "its_activation_energy_near_300_K_eV": 0.11}}, "hole_capture": {"reaction": "Al_Si–As_Si(-2) + h⁺ → Al_Si–As_Si(-1)", "centre": "attractive", "energy_released_eV": {"HSE06": 5.41, "DD-r²SCAN": 7.3, "HISS": 6.17, "r²SCAN": 4.54}, "barrier_rests_on_an_extended_curve_in": "HSE06 and HISS", "barrier_on_the_curves_eV": {"HSE06": "over 2.5", "DD-r²SCAN": "over 2.5", "HISS": "over 2.5", "r²SCAN": "not found, as too few points count"}, "Marcus's_barrier_eV": {"HSE06": 1.94, "DD-r²SCAN": "over 2.5", "HISS": 2.42, "r²SCAN": 1.28}, "emitted_light_eV": {"HSE06": 3.8, "DD-r²SCAN": 5.53, "HISS": 4.42, "r²SCAN": 3.02}, "its_width_at_0_K_eV": {"HSE06": 0.66, "DD-r²SCAN": 0.69, "HISS": 0.69, "r²SCAN": 0.64}, "absorbed_light_that_frees_the_carrier_eV": {"HSE06": 7.27, "DD-r²SCAN": 9.35, "HISS": 8.2, "r²SCAN": 6.3}, "doubts_on_the_cross_section": "In HSE06 the capture releases over three times its relaxation energy, where one vibration gives far too little, and other routes usually take over. An attractive centre often captures much faster through its hydrogen-like states.", "direct_multiphonon_cross_section_at_300_K_cm²": {"HSE06": "under 1e-24", "DD-r²SCAN": "under 1e-24", "HISS": "under 1e-24"}, "in_HSE06": {"coupling_eV_per_u½Å": 0.0099, "coupling_taken_at": "Al_Si–As_Si(-1)", "Sommerfeld_factor_at_300_K": 130.0}}, "agreement_between_methods": {"the_level_lies": {"in the gap's upper half": "HSE06, DD-r²SCAN, HISS and r²SCAN"}, "the_lower_barrier_on_the_curves_is": {"the electron's": "HSE06, DD-r²SCAN and HISS"}, "the_electron's_capture_is": {"inverted": "HSE06, DD-r²SCAN, HISS and r²SCAN"}, "the_hole's_capture_is": {"inverted": "HSE06, DD-r²SCAN, HISS and r²SCAN"}, "range_of_λ_among_the_hybrids_as_percent_of_its_mean": 9}, "atoms_in_HSE06": {"orbital_that_takes_the_carrier": "By Löwdin's projections at x = 0.5 and one k-point, which can make like atoms differ, it has 42% on As1 (mostly s), 20% on O7 (mostly p), 20% on O6 (mostly p) and 6% on O1 (mostly p), and 0% on the half of the atoms that is furthest from the defect.", "bonds_and_near_distances_that_change_most_Å_from_-1_to_-2": ["O6–O7 3.58 → 3.99", "O7–As1 1.847 → 2.009", "O6–As1 1.838 → 1.980", "O5–As1 1.749 → 1.827", "O1–As1 1.677 → 1.719", "Si1–O7 1.609 → 1.570", "O1–Al1 1.756 → 1.721"], "columns": "atom | place at x = 0, in Å from the defect's middle | move to x = 1, in Å | moments at x = 0 and 1, in μB | Bader charges likewise", "nearest_atoms": ["Al1 | 1.28 0.07 -0.91 | -0.07 0.00 0.03 | 0.00 0.00 | 2.59 2.59", "As1 | -1.28 -0.07 0.91 | -0.12 0.17 0.00 | 0.40 0.00 | 2.39 1.92", "O1 | 0.28 -0.46 0.43 | -0.09 0.10 0.01 | 0.06 0.00 | -1.39 -1.44", "O2 | 0.65 1.54 -1.54 | 0.04 0.01 -0.06 | 0.00 0.00 | -1.68 -1.68", "O3 | 2.87 0.31 -0.28 | -0.03 -0.01 -0.01 | 0.00 0.00 | -1.68 -1.68", "O4 | 1.31 -1.13 -2.14 | -0.02 -0.01 0.03 | 0.00 0.00 | -1.68 -1.68", "O5 | -1.80 -1.64 1.48 | -0.02 0.05 -0.01 | 0.04 0.00 | -1.47 -1.50", "O6 | -2.13 -0.11 -0.72 | 0.00 -0.19 -0.17 | 0.21 0.00 | -1.43 -1.54", "O7 | -0.98 0.67 2.57 | 0.17 -0.10 0.19 | 0.21 0.00 | -1.44 -1.55", "Si1 | -0.10 1.98 2.86 | 0.05 -0.05 0.07 | 0.02 0.00 | 3.33 3.32"]}, "curves_in_HSE06": {"columns": "x | Q in u½Å | the cell's energy in eV above its own minimum, of Al_Si–As_Si(-1) | of Al_Si–As_Si(-2). Brackets mark a point that the curve leaves out, as one charge's electrons are changing their state there or before it, and a dash one that wasn't obtained.", "points": ["-1.81 | -5.38 | 2.511 | –", "-1.17 | -3.48 | 1.315 | (4.923)", "-0.71 | -2.12 | 0.565 | (3.778)", "-0.33 | -0.98 | 0.131 | 2.559", "0.00 | 0.00 | 0.000 | 1.530", "0.25 | 0.75 | 0.080 | 0.879", "0.50 | 1.49 | 0.324 | 0.394", "0.75 | 2.24 | 0.727 | 0.098", "1.00 | 2.98 | 1.281 | 0.000", "1.30 | 3.87 | 2.116 | 0.135", "1.63 | 4.86 | 3.232 | 0.587", "1.99 | 5.93 | 4.581 | 1.379", "2.38 | 7.11 | (6.155) | 2.573"]}, "host_crystal": {"primitive_cell_Å": ["4.9192 0.0000 0.0000", "-2.4596 4.2602 0.0000", "0.0000 0.0000 5.4160"], "supercell_matrix": [[-2, 1, 0], [-2, -3, 0], [2, 1, 2]], "nearest_image_Å": 13, "means_over_directions_in_r²SCAN": {"optical_permittivity": 2.4, "static_permittivity": 4.5, "mean_longitudinal_optical_phonon_meV": 124}, "masses_of_one_band_and_valley_in_HSE06": {"electron": {"density_of_states": 0.49, "harmonic_mean": 0.49}, "hole": {"density_of_states": 4.2, "harmonic_mean": 3.0}}}, "notes_on_the_results": {"notes_with_values_in_HSE06_unless_they_name_another_method": ["Al_Si–As_Si(-1) is never the lowest charge (a negative U), by at least 0.11 eV: 0 and -2 are equal at 5.52 eV from the valence band's edge.", "In the search for starts this pair at -2 lay above its separated parts at every Fermi level, so there it isn't bound, and would last only while they can't move.", "A level that involves a strongly relaxed state can depend on the cell. "]}, "run_times": ["HSE06 relaxation and search for lower electronic states in our DFT code, 3 runs (144 atoms): 19 to 31 s each on one H100.", "HSE06 in our DFT code: both charges' relaxations, the points of both curves, and the searches for lower electronic states (144 atoms): 183 s on one H100.", "HSE06 relaxation of the perfect supercell, and band edges in the primitive cell, in our DFT code (144 atoms): 15 s on one H200.", "HSE06 electron–phonon couplings with the band edges in our DFT code (144 atoms): 123 s on one H100.", "DD-r²SCAN in our DFT code: both charges' relaxations, the points of both curves, and the searches for lower electronic states (144 atoms): 184 s on one H100.", "DD-r²SCAN relaxation of the perfect supercell, and band edges in the primitive cell, in our DFT code (144 atoms): 14 s on one H200.", "HISS in our DFT code: both charges' relaxations, the points of both curves, and the searches for lower electronic states (144 atoms): 186 s on one H100.", "HISS relaxation of the perfect supercell, and band edges in the primitive cell, in our DFT code (144 atoms): 24 s on one H200.", "r²SCAN in our DFT code: both charges' relaxations, the points of both curves, and the searches for lower electronic states (144 atoms): 513 s on 32 vCPUs (AMD EPYC 9755).", "r²SCAN relaxation of the perfect supercell, and band edges in the primitive cell, in our DFT code (144 atoms): 10 s on 32 vCPUs (AMD EPYC)."]}